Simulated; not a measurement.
{"formula": "Cr4OF11", "space_group": "C2", "property": "phonon spectrum", "method": {"name": "harmonic phonons by finite displacements in r²SCAN+U", "program": "The DFT code for the forces and phonopy 4.13 for the interpolation, with our own scripts for the force constants and sums", "known_error": "In our tests of r²SCAN on magnetic insulators, mostly with a U, the highest optical frequency at Γ, without any longitudinal shift, was typically 1% from the measured one and at worst 35% (17 crystals), and the entropy, which lacks the spins' part, up to 22% too low (4)."}, "notes": ["The force constants are from frozen waves at 6 distinct wavevectors, on a superlattice that is at least 9 Å across.", "The LO–TO splitting is from Born charges and ε∞ found by perturbation theory with PBEsol+U, on the crystal as relaxed in PBEsol+U, with a U of 2.8 eV on Cr, so the longitudinal modes and the highest frequency are less sure than the rest.", "The optical frequencies at Γ are without the shift of the longitudinal modes.", "On a superlattice under 10 Å across the displacements may be off by 5% or more, since it has few of the long waves on which they rest.", "The sums over the modes are given whether or not the crystal survives to each temperature, and leave out anharmonicity, thermal expansion and the spins' part.", "An instability between the calculated wavevectors could be missed, as could a weak one to a uniform strain.", "The Debye temperature is that of a Debye spectrum with the same mean frequency, and can lie far from the usual one, which rests on the sound waves.", "The dispersion's lines are in the reciprocal axes of the conventional cell, and run from Γ up to the wave that doubles the primitive cell. A point with * is interpolated, which is least sure for the lowest branches, and can make a real mode imaginary. At ζ = 0 the longitudinal modes have their shift for that direction. On a superlattice under 10 Å across, a low mode with * can be off by half or more, as one was in our test of HfVGe.", "Wavevectors q are in the reciprocal axes of the conventional cell.", "The remaining notes are on the crystal's structure and ground state.", "In our tests on five chlorides and bromides, the gap in r²SCAN with a U was up to 1.5 eV too narrow. We have tested no fluoride, whose gap may be several eV too narrow.", "r²SCAN+U can choose the wrong magnetic order, or give one to a crystal that really has none."], "caution": "The crystal's structure or ground state is in some doubt; see the notes after the results.", "structure": {"cell": {"a": 9.2, "b": 4.928, "c": 8.45, "beta": 107.16}, "sites": [["Cr", "4c", 0.1173, 0, 0.8832], ["Cr", "4c", 0.1266, 0.4956, 0.3734], ["O", "2a", 0, 0.1302, 0], ["F", "2b", 0, 0.6261, 0.5], ["F", "4c", 0.0006, 0.1794, 0.3133], ["F", "4c", 0.0011, 0.6799, 0.1815], ["F", "4c", 0.2467, 0.8687, 0.7528], ["F", "4c", 0.2496, 0.3122, 0.5655], ["F", "4c", 0.2498, 0.8099, 0.0656]], "relaxed_in": "r²SCAN+U (U = 1 eV on Cr)", "starting_structure": "a calculated one from the Alexandria database"}, "values": {"has_imaginary_modes": false, "highest_frequency_cm-1": 679, "optical_frequencies_at_gamma_cm-1": [135, 137, 149, 155, 162, 162, 186, 187, 205, 206, 209, 211, 252, 252, 262, 266, 272, 281, 287, 288, 301, 303, 342, 343, 350, 358, 376, 404, 411, 414, 447, 452, 499, 501, 513, 514, 520, 522, 523, 532, 538, 538, 581, 645, 650], "highest_longitudinal_frequency_at_gamma_cm-1": 674, "frequencies_at_zone_boundary_cm-1": {"q = (0, 0, 1/2)": [86, 87, 88, 88, 89, 94, 158, 162, 168, 168, 203, 211, 218, 219, 231, 245, 248, 252, 269, 270, 278, 284, 296, 301, 322, 324, 344, 352, 365, 377, 406, 415, 430, 437, 439, 498, 506, 509, 522, 525, 526, 528, 533, 537, 574, 638, 653, 679], "q = (1, 0, 0)": [101, 111, 139, 142, 143, 148, 157, 169, 180, 198, 199, 209, 218, 220, 234, 238, 241, 242, 246, 248, 259, 260, 279, 285, 304, 306, 340, 369, 384, 384, 384, 392, 422, 460, 495, 506, 507, 517, 519, 520, 530, 532, 534, 537, 559, 618, 636, 661], "q = (1/2, 1/2, 1/2)": [105, 107, 134, 141, 149, 151, 160, 168, 176, 183, 184, 198, 206, 211, 218, 221, 239, 243, 253, 258, 277, 282, 285, 291, 304, 310, 345, 352, 369, 378, 389, 405, 428, 467, 486, 503, 511, 514, 518, 524, 530, 531, 535, 540, 575, 599, 638, 652], "q = (1/2, 1/2, 0)": [117, 119, 124, 129, 145, 148, 165, 167, 183, 184, 190, 193, 196, 202, 220, 225, 245, 246, 255, 258, 274, 278, 288, 298, 312, 322, 329, 334, 343, 366, 415, 435, 449, 456, 469, 506, 510, 511, 517, 517, 526, 530, 534, 540, 577, 628, 636, 639], "q = (1, 0, 1/2)": [123, 124, 129, 129, 155, 155, 161, 163, 166, 173, 201, 205, 226, 230, 236, 238, 241, 241, 248, 249, 255, 263, 283, 284, 319, 322, 333, 334, 344, 360, 435, 436, 438, 455, 460, 503, 506, 509, 519, 526, 530, 531, 539, 539, 566, 628, 637, 640]}, "dispersion_cm-1": {"(ζ, 0, 0)": {"ζ = 0": [0, 0, 0, 135, 137, 149, 155, 162, 162, 186, 187, 205, 206, 209, 211, 252, 252, 262, 272, 277, 285, 288, 290, 303, 304, 342, 343, 350, 358, 377, 404, 411, 414, 447, 452, 501, 502, 514, 519, 520, 523, 529, 536, 538, 579, 641, 650, 668], "ζ = 1/2*": [83, 86, 112, 118, 128, 158, 161, 164, 166, 181, 192, 203, 214, 218, 223, 237, 243, 250, 260, 270, 276, 280, 290, 298, 307, 325, 334, 350, 351, 366, 421, 426, 430, 437, 460, 500, 503, 508, 519, 522, 527, 533, 541, 542, 568, 634, 643, 662], "ζ = 1": [101, 111, 139, 142, 143, 148, 157, 169, 180, 198, 199, 209, 218, 220, 234, 238, 241, 242, 246, 248, 259, 260, 279, 285, 304, 306, 340, 369, 384, 384, 384, 392, 422, 460, 495, 506, 507, 517, 519, 520, 530, 532, 534, 537, 559, 618, 636, 661]}, "(0, ζ, 0)": {"ζ = 0": [0, 0, 0, 135, 137, 149, 155, 162, 162, 186, 187, 205, 206, 209, 214, 252, 252, 262, 266, 273, 281, 287, 292, 301, 308, 342, 343, 350, 358, 376, 404, 411, 415, 448, 452, 499, 501, 513, 514, 521, 522, 531, 537, 538, 581, 645, 649, 670], "ζ = 1/2*": [98, 129, 131, 139, 141, 158, 161, 165, 171, 183, 189, 195, 208, 210, 215, 217, 235, 241, 243, 273, 273, 282, 286, 297, 309, 320, 325, 361, 367, 373, 385, 404, 424, 485, 486, 503, 508, 509, 519, 524, 524, 531, 531, 542, 576, 619, 631, 652], "ζ = 1": [101, 111, 139, 142, 143, 148, 157, 169, 180, 198, 199, 209, 218, 220, 234, 238, 241, 242, 246, 248, 259, 260, 279, 285, 304, 306, 340, 369, 384, 384, 384, 392, 422, 460, 495, 506, 507, 517, 519, 520, 530, 532, 534, 537, 559, 618, 636, 661]}, "(0, 0, ζ)": {"ζ = 0": [0, 0, 0, 135, 137, 149, 155, 162, 162, 186, 187, 206, 208, 209, 211, 252, 252, 262, 267, 272, 285, 288, 293, 301, 303, 342, 343, 351, 358, 377, 404, 411, 414, 447, 453, 499, 501, 514, 520, 521, 523, 531, 533, 538, 574, 637, 650, 672], "ζ = 1/4*": [46, 47, 48, 119, 122, 127, 158, 162, 164, 176, 198, 209, 212, 213, 226, 240, 251, 263, 266, 271, 280, 288, 297, 300, 309, 333, 343, 351, 366, 380, 395, 418, 422, 441, 448, 499, 502, 512, 521, 523, 524, 531, 532, 538, 574, 638, 651, 676], "ζ = 1/2": [86, 87, 88, 88, 89, 94, 158, 162, 168, 168, 203, 211, 218, 219, 231, 245, 248, 252, 269, 270, 278, 284, 296, 301, 322, 324, 344, 352, 365, 377, 406, 415, 430, 437, 439, 498, 506, 509, 522, 525, 526, 528, 533, 537, 574, 638, 653, 679]}}, "density_of_states": {"bin_width_cm-1": 40, "percent_of_modes": [0, 1, 4, 9, 10, 11, 10, 8, 6, 4, 5, 4, 9, 10, 2, 4, 3]}, "mean_frequency_cm-1": 338, "mean_frequency_by_element_cm-1": {"Cr": 335, "O": 388, "F": 335}, "debye_temperature_of_the_mean_frequency_K": 649, "widest_gap_cm-1": 17, "branch_groups": [{"branches": 44, "range_cm-1": [0, 545], "kinetic_energy_percent": {"F": 68, "Cr": 26}}, {"branches": 1, "range_cm-1": [559, 582], "kinetic_energy_percent": {"F": 56, "O": 29, "Cr": 15}}, {"branches": 3, "range_cm-1": [599, 679], "kinetic_energy_percent": {"F": 83, "Cr": 17}}], "zero_point_energy_meV_per_atom": 62.9, "vibrational_free_energy_meV_per_atom": {"50 K": 63, "100 K": 62, "200 K": 54, "298 K": 38, "600 K": -47, "1000 K": -216}, "vibrational_entropy_J_per_K_mol_atoms": {"50 K": 0.7, "100 K": 3.8, "200 K": 11.8, "298 K": 18.9, "600 K": 34.2, "1000 K": 46.4}, "isochoric_heat_capacity_J_per_K_mol_atoms": {"50 K": 2.1, "100 K": 7.5, "200 K": 15.7, "298 K": 19.7, "600 K": 23.4, "1000 K": 24.4}, "isochoric_specific_heat_at_298_K_J_per_g_K": 0.726, "mean_on_site_force_constant_N_per_m": {"Cr": 422, "O": 163, "F": 154}, "rms_displacement_along_one_axis_at_298_K_Å": {"Cr": 0.065, "O": 0.088, "F": 0.093}, "rms_displacement_along_one_axis_at_0_K_Å": {"Cr": 0.037, "O": 0.059, "F": 0.059}, "rms_displacement_by_axis_at_298_K_Å": {"Cr": {"a": 0.063, "b": 0.066, "c": 0.067}, "O": {"a": 0.083, "b": 0.083, "c": 0.088}, "F": {"a": 0.096, "b": 0.091, "c": 0.091}}}, "ground_state": {"method": "r²SCAN+U", "program": "dft", "energy_above_hull_meV_per_atom": 28, "magnetic_order": "ferromagnetic", "kind_of_order_is_decided_in_this_method": false}, "notes_on_the_results": {"notes": ["The zone's boundary is listed only where a wave doubles the cell. The softest mode there has 50% of its kinetic energy on F and 44% on Cr, and moves the atoms mostly along c.", "The forces are those of its calculated ferromagnetic order at 0 K.", "The remaining notes are on the crystal's structure and ground state.", "The magnetic order is undecided, since the runs disagree on how the lowest states rank."]}, "run_times": {"this_property": ["r²SCAN+U single point, 220 runs (spin-polarised): from 20 s (16 atoms, 192 k-points) to 2.4 min (32 atoms, 96 k-points) on 16 vCPUs, summing to 4.9 h.", "PBEsol+U single point, 4 runs (16 atoms, spin-polarised): from 13 s (30 k-points, light settings) to 41 s (64 k-points) on 4 vCPUs (Intel Xeon), summing to 88 s.", "PBEsol+U single point, 2 runs (16 atoms, 240 k-points, spin-polarised): 18 to 27 s each on 16 vCPUs (Intel Xeon).", "PBEsol+U search for the lowest filling of the orbitals, 2 runs (16 atoms, 15 k-points, spin-polarised, light settings): 9 to 16 s each on 4 vCPUs (Intel Xeon).", "PBEsol+U relaxation (16 atoms, 96 k-points, spin-polarised, 6 steps): 30 s on 16 vCPUs (Intel Xeon).", "PBEsol+U single point with band energies, 2 runs (16 atoms, 240 k-points, spin-polarised): 23 s (bands at 35 k-points) and 41 s (bands at 219 k-points) on 16 vCPUs (Intel Xeon).", "PBEsol+U DFPT permittivity and Born charges with their ground state (16 atoms, 144 k-points, further k-points of its own for the field's response, spin-polarised): 96 s on 16 vCPUs (Intel Xeon).", "phonopy, phonon spectrum and thermal properties from given force constants (16 atoms): 25 s on 4 vCPUs (Intel Xeon).", "phonopy, phonon density of states from given force constants (16 atoms): 11 s on 4 vCPUs (Intel Xeon).", "phonopy, phonon dispersion from given force constants (16 atoms): 2 s on 4 vCPUs (Intel Xeon).", "Together these used 79 vCPU-hours."]}}